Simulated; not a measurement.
{"film": "amorphous As₂Se₃", "gas": "HF", "bond": "As–As", "reaction": "As–As + HF → As–F + H–As", "method": "Plane-wave PAW DFT in VASP 6.6.1, at Γ, in fixed periodic cells with one molecule and no spin. The learned potential PET-MAD, with D3(BJ), proposed paths from each bond's roomiest sides, chose the bonds that DFT repeats, and chose the optimiser's steps. r²SCAN+rVV10 converged every minimum and saddle on its own forces at 400 eV, and relaxed down both sides of each saddle. Vibrations, and the energies that an outcome or a doubt quotes, are also at those settings. The other energies are single points at those structures, at 600 eV and with harder PAW datasets for most non-metals, in r²SCAN+rVV10, r²SCAN, rev-vdW-DF2 and PBE0-D3(BJ), of which the last three may prefer other structures. The top and the products were also tried as a triplet and with opposed spins, in r²SCAN+rVV10.", "cells": "The film is modelled by 6 periodic cells, with no surface, which were chosen from 10 for a low energy and a wide gap. First a learned NEP potential quenched them from the melt at a median of about 0.5 K/ps under 0.3 GPa, and the learned PET-MAD-S 1.6 annealed those. r²SCAN, in an earlier build of our DFT code, then aged each by keeping whichever of over 100 local disturbances lowered it, and r²SCAN+rVV10 relaxed it to zero stress. This record uses 5 of them, with their atoms relaxed again in VASP.", "atoms_in_a_cell": {"As": 42, "Se": 63}, "check_against_measurements": "These reactions missed our check against the literature, which is thin, and covers only H₂O and H₂ at Si–O, Ge–O, Si–Si and Si–N. With zero-point energies, r²SCAN+rVV10's lowest energies of reaction were 0.5 to 1.6 eV under four measured enthalpies, in silica, a sodium silicate and amorphous silicon, with one sign right. That mean error of 1.1 eV, or 530% of their size, misses both our first mark of 35% and the looser 0.3 eV that replaced it. Looking afterwards, we found each measured value between our lowest and typical ones, so these quickly made cells' most strained bonds are probably weaker than those that such measurements see. Only two of three measured orders were right, as H₂ came out harder to free from silicon than from its nitride. Two barriers met their mark of 25% on average, which says little: H₂'s release from silicon was 36% too high, and SiO₂'s typical barrier for H₂O matched a value that a model only extrapolates from the growth of cracks.", "known_errors": "In 14 such reactions of small molecules, all four functionals put the top too low against CCSD(T), by 0.16 to 0.23 eV on average (12 to 18%). So their agreement doesn't bound the error, and a rate may be 10³ to 10⁴ times too high at 25 °C, though tunnelling would raise the true one. Their energies of reaction were 0.03 to 0.05 eV off (4 to 8%). At 26 bonds in films, none of them a sulphide or selenide, our second DFT code agreed in r²SCAN+rVV10 to about 0.01 eV (1 to 2%). So did a 2×2×2 mesh, but for In₂O₃ and silicon's Si–Si, where it was 0.05 to 0.08 eV higher (3 to 13%). The search can miss the molecule's lowest pose near a bond, which leaves a barrier too low. The rest is by the learned potential. In a cell twice as wide, tops moved by 0.05 eV on average (3%) and products by 0.08 eV (13%), mostly down. The choice of random bonds leaves a typical value unsure by about 0.2 eV (11% of a top, and 27% of an energy of reaction), and a lowest value depends on these cells' few most strained bonds. In eight cases of silicon's compounds with no metal, a search with twice the effort moved no lowest or median top or energy of reaction by over 0.07 eV (7% of their mean size).", "definitions": "The molecule H–Y splits across one of the film's bonds M–X, to give M–Y and X–H. Here M is As, X is As, and Y is the molecule's F. Energies over the free gas include the strain of making room in a cell of fixed volume, which a surface would spare, and which can outweigh the bonds' own energies in a dense film or for a large molecule. The molecule reacts alone, inside the film. A second molecule, a surface, a charge or a radical can lower the barrier greatly. Other reactions, as where H goes to an atom that isn't bonded to M, weren't searched, and may be easier or end lower. These products too may lie lower once they have moved further apart. The top is the path's highest saddle, and the barrier counts from the lowest minimum found before it, which is usually the intact molecule near the bond or bound to M. Its way through the film to that minimum isn't included, and may be the slower step. The potential also proposed other forms of the molecule and of the products near the path's two ends, and the ways between those and the path weren't followed. The energy of reaction is that of the products' lowest form found. Where the film relaxed lower once the gas was taken away, energies count from that. Rates are for one bond, by harmonic transition-state theory, with no tunnelling or back reaction. Only the molecule, M, X and X's own H vibrate, none more softly than 60 cm⁻¹. A prefactor goes with the barrier as given, and so holds the zero-point term. The rate at 1 bar is the rate once there times the chance that a molecule is there, in equilibrium with an ideal gas, and free energies have each gas at 1 bar. The film needn't last at these temperatures.", "search": "The cells have 36 such bonds, counting each from both ends. The potential searched 32 at random, and 4 more whose tops or products were their cell's lowest in a quicker look at the rest. At the random ones it found a saddle at 26, products that didn't last at 5 and other bonds reacting too or instead at 1. Those counts aren't DFT's.", "summary_eV": {"the lowest top over the free gas": {"r²SCAN+rVV10": 0.76, "r²SCAN": 0.89, "rev-vdW-DF2": 0.73, "PBE0-D3(BJ)": 0.92}, "the barrier at the bond with the lowest top": {"r²SCAN+rVV10": 1.22, "r²SCAN": 1.22, "rev-vdW-DF2": 1.13, "PBE0-D3(BJ)": 1.36}, "the lowest energy of reaction": {"r²SCAN+rVV10": -0.07, "r²SCAN": 0.08, "rev-vdW-DF2": 0.0, "PBE0-D3(BJ)": 0.12}, "a typical top over the free gas": {"r²SCAN+rVV10": 1.46, "r²SCAN": 1.6, "rev-vdW-DF2": 1.34, "PBE0-D3(BJ)": 1.66, "note": "It's over 3 bonds. A doubt at one of them: The path's stretches weren't all joined by saddles' own descents, so it may have a further hump. A doubt at one of them: The path's stretches weren't all joined by saddles' own descents, so it may have a further hump."}, "a typical barrier": {"r²SCAN+rVV10": 1.73, "r²SCAN": 1.74, "rev-vdW-DF2": 1.56, "PBE0-D3(BJ)": 1.86, "note": "It's over 3 bonds. A doubt at one of them: The path's stretches weren't all joined by saddles' own descents, so it may have a further hump. A doubt at one of them: The path's stretches weren't all joined by saddles' own descents, so it may have a further hump."}, "a typical energy of reaction": {"r²SCAN+rVV10": 0.58, "r²SCAN": 0.72, "rev-vdW-DF2": 0.53, "PBE0-D3(BJ)": 0.71, "note": "It's over 3 bonds."}}, "methods_agree_on": {"the sign of the lowest energy of reaction": false, "the sign of a typical energy of reaction": true, "the order of the bonds' tops": false, "the order of their energies of reaction": true}, "bonds": [{"cell": 2, "atoms_M_and_X": [16, 23], "chosen_for": "low products", "outcome": "The path has one saddle. The barrier counts from another minimum of the molecule's, which lies 0.19 eV under the path's start.", "over_the_free_gas_and_the_bare_film_eV": {"before the top": {"r²SCAN+rVV10": -0.33, "r²SCAN": -0.19, "rev-vdW-DF2": -0.25, "PBE0-D3(BJ)": -0.28}, "products": {"r²SCAN+rVV10": -0.07, "r²SCAN": 0.08, "rev-vdW-DF2": 0.0, "PBE0-D3(BJ)": 0.12}}, "r²SCAN+rVV10": {"zero-point_energies_to_add_eV": {"before the top": 0.04, "top": -0.06, "products": 0.0}, "top's_imaginary_wavenumber_with_the_rest_of_the_film_held_per_cm": 516, "bare_film": {"M's_neighbours_Å": "Se 2.39, Se 2.40, As 2.57", "X's_neighbours_Å": "Se 2.37, Se 2.47, As 2.57", "angles_at_X_from_M_degrees": [97, 98], "distances_Å": {"M–X": 2.57}, "Bader_charges": {"M": 0.33, "X": 0.36}, "gap_at_Γ_eV": {"r²SCAN+rVV10": 1.42, "PBE0-D3(BJ)": 2.62}}, "before the top": {"distances_Å": {"M–X": 2.54, "M–Y": 2.95, "Y–H": 0.97, "X–H": 6.16}, "Bader_charges": {"M": 0.38, "X": 0.35, "Y": -0.79, "H": 0.68}, "Y's_neighbours_Å": "H 0.97", "gap_at_Γ_eV": {"r²SCAN+rVV10": 1.43, "PBE0-D3(BJ)": 2.62}}, "top": {"distances_Å": {"M–X": 2.52, "M–Y": 3.73, "Y–H": 1.47, "X–H": 1.58}, "Bader_charges": {"M": 0.46, "X": 0.39, "Y": -0.72, "H": 0.17}, "other_bonds_changed": {"made": {"As–Se": 1, "As–F(Y)": 1}}, "gap_at_Γ_eV": {"r²SCAN+rVV10": 1.36, "PBE0-D3(BJ)": 2.52}}, "products": {"distances_Å": {"M–X": 3.94, "M–Y": 1.84, "Y–H": 4.39, "X–H": 1.53}, "Bader_charges": {"M": 0.94, "X": 0.68, "Y": -0.73, "H": -0.23}, "Y's_neighbours_Å": "As 1.84", "gap_at_Γ_eV": {"r²SCAN+rVV10": 1.44, "PBE0-D3(BJ)": 2.63}}, "rates": {"25 °C": {"log10_prefactor_per_s": 13.8, "its_range_over_the_methods": [-20.5, -16.1], "free_energy_of_reaction_eV": 0.33}, "400 °C": {"log10_prefactor_per_s": 13.0, "its_range_over_the_methods": [-6.0, -4.0], "free_energy_of_reaction_eV": 0.87}, "900 °C": {"log10_prefactor_per_s": 12.7, "its_range_over_the_methods": [-0.9, 0.2], "free_energy_of_reaction_eV": 1.55}}}, "doubts": ["Some of these results are doubtful; see the notes after them."], "notes_on_the_results": {"doubts": ["The path's stretches weren't all joined by saddles' own descents, so it may have a further hump."]}}, {"cell": 3, "atoms_M_and_X": [4, 37], "chosen_for": "being typical", "outcome": "The path has 3 saddles. The barrier counts from another minimum of the molecule's, which lies 0.08 eV under the path's start. The products' lowest form is 0.07 eV under the path's own end.", "over_the_free_gas_and_the_bare_film_eV": {"top": {"r²SCAN+rVV10": 1.48, "r²SCAN": 1.62, "rev-vdW-DF2": 1.37, "PBE0-D3(BJ)": 1.68}, "products": {"r²SCAN+rVV10": 0.74, "r²SCAN": 0.87, "rev-vdW-DF2": 0.73, "PBE0-D3(BJ)": 0.8}}, "r²SCAN+rVV10": {"zero-point_energies_to_add_eV": {"before the top": 0.05, "top": -0.01, "products": 0.01}, "top's_imaginary_wavenumber_with_the_rest_of_the_film_held_per_cm": 112, "each_step's_start,_saddle_and_end_over_the_path's_start,_at_the_search's_settings,_eV": [[0.0, 0.85, 0.73], [0.77, 1.26, 0.87], [0.87, 1.63, 0.98]], "bare_film": {"M's_neighbours_Å": "Se 2.38, Se 2.42, As 2.51", "X's_neighbours_Å": "Se 2.37, Se 2.47, As 2.51", "angles_at_X_from_M_degrees": [94, 101], "distances_Å": {"M–X": 2.51}, "Bader_charges": {"M": 0.32, "X": 0.37}, "gap_at_Γ_eV": {"r²SCAN+rVV10": 1.24, "PBE0-D3(BJ)": 2.4}}, "before the top": {"distances_Å": {"M–X": 2.52, "M–Y": 3.78, "Y–H": 0.97, "X–H": 3.47}, "Bader_charges": {"M": 0.31, "X": 0.44, "Y": -0.8, "H": 0.68}, "Y's_neighbours_Å": "H 0.97", "gap_at_Γ_eV": {"r²SCAN+rVV10": 1.2, "PBE0-D3(BJ)": 2.34}}, "top": {"distances_Å": {"M–X": 2.59, "M–Y": 2.28, "Y–H": 2.43, "X–H": 1.51}, "Bader_charges": {"M": 0.62, "X": 0.74, "Y": -0.74, "H": -0.17}, "gap_at_Γ_eV": {"r²SCAN+rVV10": 1.3, "PBE0-D3(BJ)": 2.47}}, "products": {"distances_Å": {"M–X": 3.05, "M–Y": 1.8, "Y–H": 4.0, "X–H": 1.53}, "Bader_charges": {"M": 0.94, "X": 0.58, "Y": -0.7, "H": -0.24}, "Y's_neighbours_Å": "As 1.80", "gap_at_Γ_eV": {"r²SCAN+rVV10": 1.1, "PBE0-D3(BJ)": 2.23}}, "rates": {"25 °C": {"log10_prefactor_per_s": 13.3, "its_range_over_the_methods": [-22.5, -17.2], "free_energy_of_reaction_eV": 1.14}, "400 °C": {"log10_prefactor_per_s": 12.8, "log10_rate_at_1_bar_per_s": -5.5, "its_range_over_the_methods": [-7.0, -4.6], "free_energy_of_reaction_eV": 1.69}, "900 °C": {"log10_prefactor_per_s": 12.6, "log10_rate_at_1_bar_per_s": -0.7, "its_range_over_the_methods": [-1.6, -0.2], "free_energy_of_reaction_eV": 2.37}}}, "doubts": ["Some of these results are doubtful; see the notes after them."], "notes_on_the_results": {"doubts": ["The path's stretches weren't all joined by saddles' own descents, so it may have a further hump."]}}, {"cell": 4, "atoms_M_and_X": [3, 4], "chosen_for": "a low top", "outcome": "The path has 2 saddles. The barrier counts from another minimum of the molecule's, which lies 0.20 eV under the path's start. With the rest of the film held, the reacting atoms have no unstable vibration at the top, so their softest stands in for it, and any rate is rougher. The products' lowest form is 0.06 eV under the path's own end.", "over_the_free_gas_and_the_bare_film_eV": {"top": {"r²SCAN+rVV10": 0.82, "r²SCAN": 1.01, "rev-vdW-DF2": 0.64, "PBE0-D3(BJ)": 0.94}, "products": {"r²SCAN+rVV10": 0.19, "r²SCAN": 0.34, "rev-vdW-DF2": 0.15, "PBE0-D3(BJ)": 0.18}}, "r²SCAN+rVV10": {"zero-point_energies_to_add_eV": {"before the top": 0.04, "top": 0.03, "products": 0.0}, "each_step's_start,_saddle_and_end_over_the_path's_start,_at_the_search's_settings,_eV": [[0.0, 0.96, 0.81], [0.81, 0.91, 0.33]], "bare_film": {"M's_neighbours_Å": "Se 2.42, Se 2.45, As 2.57", "X's_neighbours_Å": "Se 2.39, Se 2.40, As 2.57", "angles_at_X_from_M_degrees": [93, 104], "distances_Å": {"M–X": 2.57}, "Bader_charges": {"M": 0.37, "X": 0.36}, "gap_at_Γ_eV": {"r²SCAN+rVV10": 1.32, "PBE0-D3(BJ)": 2.53}}, "before the top": {"distances_Å": {"M–X": 2.56, "M–Y": 5.64, "Y–H": 0.96, "X–H": 6.17}, "Bader_charges": {"M": 0.38, "X": 0.35, "Y": -0.81, "H": 0.72}, "Y's_neighbours_Å": "H 0.96", "gap_at_Γ_eV": {"r²SCAN+rVV10": 1.29, "PBE0-D3(BJ)": 2.5}}, "top": {"distances_Å": {"M–X": 3.41, "M–Y": 3.35, "Y–H": 0.97, "X–H": 2.28}, "Bader_charges": {"M": 0.54, "X": 0.09, "Y": -0.82, "H": 0.67}, "other_bonds_changed": {"made": {"As(M)–Se": 1}}, "gap_at_Γ_eV": {"r²SCAN+rVV10": 1.05, "PBE0-D3(BJ)": 2.13}}, "products": {"distances_Å": {"M–X": 4.05, "M–Y": 1.81, "Y–H": 4.41, "X–H": 1.54}, "Bader_charges": {"M": 1.0, "X": 0.61, "Y": -0.72, "H": -0.22}, "Y's_neighbours_Å": "As 1.81", "gap_at_Γ_eV": {"r²SCAN+rVV10": 1.42, "PBE0-D3(BJ)": 2.64}}, "rates": {"25 °C": {"log10_prefactor_per_s": 12.3, "its_range_over_the_methods": [-11.5, -5.4], "free_energy_of_reaction_eV": 0.58}, "400 °C": {"log10_prefactor_per_s": 12.1, "log10_rate_at_1_bar_per_s": -0.5, "its_range_over_the_methods": [-1.8, 0.9], "free_energy_of_reaction_eV": 1.11}, "900 °C": {"log10_prefactor_per_s": 12.1, "log10_rate_at_1_bar_per_s": 2.4, "its_range_over_the_methods": [1.6, 3.2], "free_energy_of_reaction_eV": 1.79}}}}, {"cell": 4, "atoms_M_and_X": [6, 2], "chosen_for": "being typical", "outcome": "The path has 2 saddles. The barrier counts from another minimum of the molecule's, which lies 0.15 eV under the path's start.", "over_the_free_gas_and_the_bare_film_eV": {"before the top": {"r²SCAN+rVV10": -0.45, "rev-vdW-DF2": -0.41, "PBE0-D3(BJ)": -0.4}, "top": {"r²SCAN+rVV10": 1.51, "r²SCAN": 1.66, "rev-vdW-DF2": 1.43, "PBE0-D3(BJ)": 1.67}, "products": {"r²SCAN+rVV10": 0.45, "r²SCAN": 0.6, "rev-vdW-DF2": 0.39, "PBE0-D3(BJ)": 0.61}}, "barrier_eV": {"r²SCAN+rVV10": 1.96, "r²SCAN": 1.96, "rev-vdW-DF2": 1.84, "PBE0-D3(BJ)": 2.07}, "r²SCAN+rVV10": {"zero-point_energies_to_add_eV": {"before the top": 0.04, "top": -0.06, "products": 0.0}, "top's_imaginary_wavenumber_with_the_rest_of_the_film_held_per_cm": 975, "each_step's_start,_saddle_and_end_over_the_path's_start,_at_the_search's_settings,_eV": [[0.0, 1.74, 0.99], [0.99, 1.31, 0.7]], "bare_film": {"M's_neighbours_Å": "Se 2.39, Se 2.41, As 2.46", "X's_neighbours_Å": "Se 2.39, Se 2.39, As 2.46", "angles_at_X_from_M_degrees": [88, 105], "distances_Å": {"M–X": 2.46}, "Bader_charges": {"M": 0.35, "X": 0.36}, "gap_at_Γ_eV": {"r²SCAN+rVV10": 1.32, "PBE0-D3(BJ)": 2.53}}, "before the top": {"distances_Å": {"M–X": 2.48, "M–Y": 3.44, "Y–H": 0.96, "X–H": 3.31}, "Bader_charges": {"M": 0.37, "X": 0.35, "Y": -0.82, "H": 0.72}, "Y's_neighbours_Å": "H 0.96", "gap_at_Γ_eV": {"r²SCAN+rVV10": 1.3, "PBE0-D3(BJ)": 2.52}}, "top": {"distances_Å": {"M–X": 2.44, "M–Y": 2.35, "Y–H": 1.48, "X–H": 1.6}, "Bader_charges": {"M": 0.59, "X": 0.37, "Y": -0.71, "H": 0.2}, "gap_at_Γ_eV": {"r²SCAN+rVV10": 1.34, "PBE0-D3(BJ)": 2.55}}, "products": {"distances_Å": {"M–X": 3.86, "M–Y": 1.82, "Y–H": 4.36, "X–H": 1.53}, "Bader_charges": {"M": 0.94, "X": 0.62, "Y": -0.72, "H": -0.21}, "Y's_neighbours_Å": "As 1.82", "gap_at_Γ_eV": {"r²SCAN+rVV10": 1.25, "PBE0-D3(BJ)": 2.46}}, "rates": {"25 °C": {"log10_prefactor_per_s": 13.8, "log10_rate_once_there_per_s": -19.2, "log10_rate_at_1_bar_per_s": -19.3, "its_range_over_the_methods": [-21.5, -17.5], "free_energy_of_reaction_eV": 0.84}, "400 °C": {"log10_prefactor_per_s": 12.8, "log10_rate_once_there_per_s": -1.8, "log10_rate_at_1_bar_per_s": -5.0, "its_range_over_the_methods": [-6.2, -4.4], "free_energy_of_reaction_eV": 1.36}, "900 °C": {"log10_prefactor_per_s": 12.6, "log10_rate_once_there_per_s": 4.2, "log10_rate_at_1_bar_per_s": -0.2, "its_range_over_the_methods": [-0.9, 0.2], "free_energy_of_reaction_eV": 2.02}}}}, {"cell": 4, "atoms_M_and_X": [29, 1], "chosen_for": "a low top", "outcome": "The path has 3 saddles. The barrier counts from another minimum of the molecule's, which lies 0.15 eV under the path's start. The products' lowest form is 0.08 eV under the path's own end.", "over_the_free_gas_and_the_bare_film_eV": {"before the top": {"r²SCAN+rVV10": -0.46, "r²SCAN": -0.34, "rev-vdW-DF2": -0.4, "PBE0-D3(BJ)": -0.43}, "top": {"r²SCAN+rVV10": 0.76, "r²SCAN": 0.89, "rev-vdW-DF2": 0.73, "PBE0-D3(BJ)": 0.92}, "products": {"r²SCAN+rVV10": 0.06, "r²SCAN": 0.21, "rev-vdW-DF2": 0.08, "PBE0-D3(BJ)": 0.12}}, "barrier_eV": {"r²SCAN+rVV10": 1.22, "r²SCAN": 1.22, "rev-vdW-DF2": 1.13, "PBE0-D3(BJ)": 1.36}, "r²SCAN+rVV10": {"zero-point_energies_to_add_eV": {"before the top": 0.04, "top": -0.04, "products": 0.01}, "top's_imaginary_wavenumber_with_the_rest_of_the_film_held_per_cm": 305, "each_step's_start,_saddle_and_end_over_the_path's_start,_at_the_search's_settings,_eV": [[0.0, 1.0, 0.78], [0.78, 0.97, 0.77], [0.77, 0.95, 0.39]], "bare_film": {"M's_neighbours_Å": "Se 2.39, Se 2.43, As 2.55", "X's_neighbours_Å": "Se 2.40, Se 2.43, As 2.55", "angles_at_X_from_M_degrees": [101, 103], "distances_Å": {"M–X": 2.55}, "Bader_charges": {"M": 0.38, "X": 0.3}, "gap_at_Γ_eV": {"r²SCAN+rVV10": 1.32, "PBE0-D3(BJ)": 2.53}}, "before the top": {"distances_Å": {"M–X": 2.56, "M–Y": 3.41, "Y–H": 0.96, "X–H": 3.82}, "Bader_charges": {"M": 0.37, "X": 0.38, "Y": -0.8, "H": 0.71}, "Y's_neighbours_Å": "H 0.96", "gap_at_Γ_eV": {"r²SCAN+rVV10": 1.25, "PBE0-D3(BJ)": 2.46}}, "top": {"distances_Å": {"M–X": 2.52, "M–Y": 3.83, "Y–H": 1.54, "X–H": 1.57}, "Bader_charges": {"M": 0.44, "X": 0.4, "Y": -0.71, "H": 0.13}, "other_bonds_changed": {"made": {"As–F(Y)": 1}}, "gap_at_Γ_eV": {"r²SCAN+rVV10": 1.22, "PBE0-D3(BJ)": 2.41}}, "products": {"distances_Å": {"M–X": 4.2, "M–Y": 1.79, "Y–H": 2.53, "X–H": 1.53}, "Bader_charges": {"M": 0.99, "X": 0.63, "Y": -0.71, "H": -0.21}, "Y's_neighbours_Å": "As 1.79", "gap_at_Γ_eV": {"r²SCAN+rVV10": 1.22, "PBE0-D3(BJ)": 2.43}}, "atoms_about_M_at_the_top_Å": "As(M) 0.00 0.00 0.00; Se 0.52 1.83 1.42; Se 0.31 1.20 -2.07; As(X) -2.52 0.11 0.09; H(H) -2.79 -1.43 0.21; F(Y) -2.52 -2.87 -0.27; Se -3.19 0.80 -2.08; Se -3.43 1.45 1.80; As -3.48 -2.78 -2.08; Se -5.36 -2.25 -0.63", "rates": {"25 °C": {"log10_prefactor_per_s": 13.1, "log10_rate_once_there_per_s": -7.6, "log10_rate_at_1_bar_per_s": -7.6, "its_range_over_the_methods": [-9.9, -6.3], "free_energy_of_reaction_eV": 0.46}, "400 °C": {"log10_prefactor_per_s": 12.2, "log10_rate_once_there_per_s": 3.1, "log10_rate_at_1_bar_per_s": 0.2, "its_range_over_the_methods": [-1.0, 0.4], "free_energy_of_reaction_eV": 0.98}, "900 °C": {"log10_prefactor_per_s": 12.0, "log10_rate_once_there_per_s": 6.7, "log10_rate_at_1_bar_per_s": 2.6, "its_range_over_the_methods": [1.9, 2.7], "free_energy_of_reaction_eV": 1.64}}}}, {"cell": 5, "atoms_M_and_X": [25, 31], "chosen_for": "being typical", "outcome": "The path has 3 saddles.", "over_the_free_gas_and_the_bare_film_eV": {"before the top": {"r²SCAN+rVV10": -0.09, "r²SCAN": 0.03, "rev-vdW-DF2": -0.04, "PBE0-D3(BJ)": 0.01}, "top": {"r²SCAN+rVV10": 1.38, "r²SCAN": 1.52, "rev-vdW-DF2": 1.21, "PBE0-D3(BJ)": 1.63}, "products": {"r²SCAN+rVV10": 0.56, "r²SCAN": 0.7, "rev-vdW-DF2": 0.49, "PBE0-D3(BJ)": 0.72}}, "barrier_eV": {"r²SCAN+rVV10": 1.47, "r²SCAN": 1.49, "rev-vdW-DF2": 1.25, "PBE0-D3(BJ)": 1.63}, "r²SCAN+rVV10": {"zero-point_energies_to_add_eV": {"before the top": 0.04, "top": -0.07, "products": 0.0}, "top's_imaginary_wavenumber_with_the_rest_of_the_film_held_per_cm": 738, "each_step's_start,_saddle_and_end_over_the_path's_start,_at_the_search's_settings,_eV": [[0.0, 1.42, 1.08], [1.09, 1.1, 1.09], [1.08, 1.17, 0.6]], "bare_film": {"M's_neighbours_Å": "Se 2.39, Se 2.42, As 2.52", "X's_neighbours_Å": "Se 2.39, Se 2.42, As 2.52", "angles_at_X_from_M_degrees": [93, 106], "distances_Å": {"M–X": 2.52}, "Bader_charges": {"M": 0.33, "X": 0.3}, "gap_at_Γ_eV": {"r²SCAN+rVV10": 1.4, "PBE0-D3(BJ)": 2.58}}, "before the top": {"distances_Å": {"M–X": 2.52, "M–Y": 2.7, "Y–H": 0.98, "X–H": 3.25}, "Bader_charges": {"M": 0.42, "X": 0.29, "Y": -0.8, "H": 0.67}, "Y's_neighbours_Å": "H 0.98", "gap_at_Γ_eV": {"r²SCAN+rVV10": 1.33, "PBE0-D3(BJ)": 2.51}}, "top": {"distances_Å": {"M–X": 2.51, "M–Y": 2.55, "Y–H": 1.54, "X–H": 1.59}, "Bader_charges": {"M": 0.56, "X": 0.39, "Y": -0.74, "H": 0.13}, "gap_at_Γ_eV": {"r²SCAN+rVV10": 1.36, "PBE0-D3(BJ)": 2.54}}, "products": {"distances_Å": {"M–X": 3.62, "M–Y": 1.82, "Y–H": 2.87, "X–H": 1.54}, "Bader_charges": {"M": 0.94, "X": 0.69, "Y": -0.72, "H": -0.25}, "Y's_neighbours_Å": "As 1.82", "gap_at_Γ_eV": {"r²SCAN+rVV10": 1.34, "PBE0-D3(BJ)": 2.49}}, "rates": {"25 °C": {"log10_prefactor_per_s": 14.4, "log10_rate_once_there_per_s": -10.5, "log10_rate_at_1_bar_per_s": -16.2, "its_range_over_the_methods": [-20.4, -13.3], "free_energy_of_reaction_eV": 0.94}, "400 °C": {"log10_prefactor_per_s": 13.6, "log10_rate_once_there_per_s": 2.6, "log10_rate_at_1_bar_per_s": -3.8, "its_range_over_the_methods": [-5.7, -2.5], "free_energy_of_reaction_eV": 1.46}, "900 °C": {"log10_prefactor_per_s": 13.4, "log10_rate_once_there_per_s": 7.1, "log10_rate_at_1_bar_per_s": 0.6, "its_range_over_the_methods": [-0.5, 1.3], "free_energy_of_reaction_eV": 2.12}}}, "doubts": ["Some of these results are doubtful; see the notes after them."], "notes_on_the_results": {"doubts": ["The path's stretches weren't all joined by saddles' own descents, so it may have a further hump."]}}], "run_times": ["r²SCAN+rVV10 relaxation of the film alone, in VASP, 5 runs (105 atoms): 511 to 1,523 s each on 16 vCPUs (AMD EPYC, Intel Xeon).", "a search for the reaction's paths with the learned potential PET-MAD and D3(BJ), 5 runs (107 atoms): 1,130 to 3,880 s each on 8 vCPUs (AMD EPYC).", "r²SCAN+rVV10 search for the saddle and its two sides, in VASP, with the learned potential PET-MAD choosing the steps, 6 runs (107 atoms): 7,686 to 22,048 s each on 16 vCPUs (AMD EPYC, Intel Xeon).", "r²SCAN+rVV10 relaxation of the products, in VASP, with the learned potential PET-MAD choosing the steps, 6 runs (107 atoms): 535 to 1,295 s each on 16 vCPUs (AMD EPYC, Intel Xeon).", "single points in r²SCAN+rVV10, then rev-vdW-DF2, then r²SCAN, then PBE0-D3(BJ), in VASP, 23 runs (2 to 107 atoms): 238 to 10,284 s each on 16 vCPUs (AMD EPYC, Intel Xeon).", "r²SCAN+rVV10 vibrations of the reacting atoms, by finite differences, in VASP, 24 runs (105 to 107 atoms): 760 to 4,964 s each on 16 vCPUs (AMD EPYC, Intel Xeon).", "r²SCAN+rVV10 single points with no spin, opposed spins and as a triplet, in VASP, 12 runs (107 atoms): 1,017 to 1,820 s each on 16 vCPUs (AMD EPYC, Intel Xeon).", "r²SCAN+rVV10 relaxation of the film once the gas is taken out, in VASP, with the learned potential PET-MAD choosing the steps, 6 runs (105 atoms): 630 to 1,574 s each on 16 vCPUs (AMD EPYC, Intel Xeon).", "r²SCAN+rVV10 relaxation and vibrations of the free gas, in VASP (2 atoms): 341 s on 16 vCPUs (Intel Xeon)."]}